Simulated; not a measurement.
{"formula": "NbAu8", "space_group": "I4/mmm", "property": "electric field gradients and quadrupole couplings", "method": {"name": "r²SCAN", "program": "dft", "known_error": "These runs use's own PAW data, which differ from the ground state's."}, "notes": ["The gradients are for atoms at rest. Vzz is the tensor's principal value of largest size. A coupling is the size of eQVzz/h, for the isotope's tabulated quadrupole moment Q (Stone, IAEA, INDC(NDS)-0833, 2021). A site's number counts its element's sites in the structure's order.", "Spin–orbit coupling is left out, which can move the gradients at and beside Au. In our tests it moved some heavy elements' by next to nothing, and Bi's in Bi₂Se₃ by over half."], "caution": "Some of these results are doubtful; see the notes after them.", "values": {"sites": {"Nb": {"Vzz_1e21_V_per_m2": -6.32, "asymmetry": 0.0, "isotope": "93Nb", "quadrupole_coupling_size_MHz": 48.9, "highest_NQR_line_MHz": 8.15}, "Au1": {"Vzz_1e21_V_per_m2": 10.9, "asymmetry": 0.6, "Vzz_axis": "at right angles to c", "isotope": "197Au", "quadrupole_coupling_size_MHz": 144, "highest_NQR_line_MHz": 76.2}, "Au2": {"Vzz_1e21_V_per_m2": 3.75, "asymmetry": 0.94, "Vzz_axis": "at right angles to c", "isotope": "197Au", "quadrupole_coupling_size_MHz": 49.5, "highest_NQR_line_MHz": 28.2}}}, "structure": {"cell": {"a": 10.574, "c": 2.863}, "sites": [["Nb", "2a", 0, 0, 0], ["Au", "8h", 0.3352, 0.3352, 0], ["Au", "8i", 0.3339, 0, 0]], "relaxed_in": "r²SCAN", "starting_structure": "a calculated one from the Alexandria database"}, "ground_state": {"method": "r²SCAN", "program": "dft", "energy_above_hull_meV_per_atom": 73, "magnetic_order": "none"}, "notes_on_the_results": {"notes": ["By Löwdin's projections in the DFT code, Au1's d orbitals hold 9.69 electrons, and dxy + dx²−y² − (dxz + dyz)/2 − dz² is +0.05, with z along the axis of Vzz; Au2's d orbitals hold 9.78 electrons, and dxy + dx²−y² − (dxz + dyz)/2 − dz² is −0.01, with z along the axis of Vzz. These counts move charge from anions to cations, so they compare only between sites with like neighbours, and to about 0.03 electron. A positive imbalance makes Vzz more positive, but uneven p orbitals, which aren't counted, often outweigh it.", "The gradient at Au1 and Au2 is less sure than the known error says. Those of linear gold(I) were 11 to 38% too small, and those of square-planar gold(III) up to 1.9 mm/s off, most of all where the measured one is near zero.", "At Nb, a coarser mesh of k-points may change the gradient by up to a quarter, or by 0.04 × 10²¹ V/m² where it is small.", "Where the asymmetry is near 1, Vzz's sign and axis say little."]}, "run_times": {"this_property": ["r²SCAN single point with electric field gradients (9 atoms, 2,560 k-points): 2.1 min on 4 vCPUs (Intel Xeon).", "r²SCAN single point with electric field gradients on a coarser k-mesh as a check (9 atoms, 1,080 k-points): 37 s on 4 vCPUs (Intel Xeon).", "r²SCAN single point (9 atoms, 648 k-points): 33 s on 4 vCPUs (AMD EPYC).", "Together these used 13 vCPU-minutes."]}}